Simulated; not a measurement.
{"title": "Si₂H₆(g) → Si₂H₅* + H*, at the two atoms of one dimer (bare Si and bare Si) on Si(001)-2×1, with one P atom in the nearest like top site that isn't bonded to the site", "sort": "dissociative adsorption", "process": "epitaxy on Si from the vapour, or its doping, pretreatment or contamination", "equation": "Si₂H₆(g) → Si₂H₅* + H*", "surface": "Si(001)-2×1, with one P atom in the nearest like top site that isn't bonded to the site: rows of dimers, eight to a cell. It is clean. The site is the two atoms of one dimer (Si and Si), which are bare. In the equation, * marks a group on the surface.", "molecules": ["disilane"], "series": [{"series": "dissociative adsorption, as a guest atom changes (reaction: Si₂H₆(g) → Si₂H₅* + H*; crystal: Si; face: (001)-2×1; cover of the other sites: none; at the two atoms of one dimer (bare Si and bare Si))", "what_changes": "a guest atom", "here": "with one P atom in the nearest like top site that isn't bonded to the site"}, {"series": "dissociative adsorption, as the reaction changes (crystal: Si; face: (001)-2×1; cover of the other sites: none; a guest atom: with one P atom in the nearest like top site that isn't bonded to the site; at the two atoms of one dimer (bare Si and bare Si))", "what_changes": "the reaction", "here": "Si₂H₆(g) → Si₂H₅* + H*"}], "method": {"slab": "The slab has 7 atomic layers, and was built at the bulk's r²SCAN+rVV10 lattice constants. Its lowest two layers are held, as is the underside's ending of H. The top's reconstruction and cover were chosen, and weren't tested against others. For this record DFT relaxed all but the 64 held atoms of the slab's 144 (Si₁₁₁PH₃₂), in a periodic cell of 15.37 by 15.37 Å at 90° (2.36 nm²) that is 27.5 Å high.", "dft": "Plane-wave PAW DFT in our DFT code, with a cutoff of 510 eV (around which the plane waves fade out), the single k-point (0.25, 0.25), Gaussian smearing of 0.02 eV and a dipole correction. Each gas is one molecule in a box, at the same cutoff. Structures were converged on r²SCAN+rVV10's own forces, to 0.03 eV/Å unless a doubt says otherwise, by our optimiser, in which a learned potential only chooses the next point. Each energy is then a single point with a search for lower electronic states, magnetic ones included. The values in HSE06-D3(BJ), rev-vdW-DF2 and RPBE are such single points on r²SCAN+rVV10's structures, and not those methods' own minima or saddles. RPBE has no dispersion term, so can put a state that dispersion binds, as it does a large adsorbed molecule, far too high.", "search": "Paths were searched with the potential PET-MAD (PET-MAD-S 1.6, learned from r²SCAN without spin), with D3(BJ) added. From 2 choices of reacting atoms it relaxed 223 poses with the bonds half made, tried to climb from 36 of them to saddles, and drove the bonds from 20 other starts, and found 8 paths, repeats included. Some of those tries were on this slab with its other bare atoms of group IV capped by H, since the potential can let them catch the fragments. A saddle from there was only a first guess on the bare slab. 3 of the lowest paths were then tried in DFT. The record gives one that runs downhill from the gas if there is one, and otherwise the lowest, preferring those without side reactions. Each saddle has a negative curvature in DFT, and was followed down on both sides. A lower path, or another reaction altogether, may exist. Any barrier between the gas and the path's start wasn't searched for in DFT.", "zero_point_terms": "They are harmonic, from the vibrations of 14 atoms at and around the reacting bonds, with all the others held. Each is for r²SCAN+rVV10's own states, and needn't suit a method whose value is between others.", "warnings": "The optimiser's points go through the program's interface for dynamics, which can warn of a trajectory's energy whenever the search jumps to an unrelated structure. A real change of electronic state at a given structure shows against its single point, and is then listed as a doubt."}, "known_errors": ["This sort of step missed our check against measurements. Against 3 measured activation energies of hydrides' and HCl's sticking on Si(001) and Ge(001), with zero-point terms added and the lowest of our mechanisms for each, r²SCAN+rVV10 was off by 0.33 eV on average (98% of their mean size), and too low in each. On the same structures the error was 0.26 eV (77%) in HSE06-D3(BJ), 0.21 eV (62%) in rev-vdW-DF2, 0.19 eV (57%) in RPBE. An apparent activation energy of sticking is only a rough measure of the saddle's energy from the gas.", "In 94 random steps of this kind, a second search with two to four times the tries found a path more than 0.1 eV lower, or one with no barrier, in 6, where barriers averaged 1.0 eV. Six slower ones hadn't ended, and neither search can find a mechanism that wasn't among its routes.", "On our structures, mostly of non-metals, VASP's single points repeated 133 of r²SCAN+rVV10's barriers to 0.008 eV on average (1% of their mean size), and 159 reaction energies to 0.012 eV (1%). A finer k-mesh moved such values by under 0.01 eV on average (under 1%), and by 0.17 eV at most.", "Energies are electronic ones, extrapolated to no smearing, with no zero-point, thermal or entropy terms and no spin–orbit coupling. They hold for this slab and coverage, and the slab's size wasn't varied for this case."], "reacting_bonds": {"site_and_mechanism": "Si₂H₅ goes to a surface Si atom and H to the other", "bonds_to_form": ["Si146–Si11", "H147–Si12"], "bonds_to_break": ["Si146–H147"]}, "outcome": "One saddle was found on the path.", "values": [{"quantity": "barrier", "definition": "The energy of the saddle less that of the adsorbed complex. The path itself starts 0.12 eV above the latter, and no barrier between those two was calculated.", "eV": {"r²SCAN+rVV10": 0.23, "HSE06-D3(BJ)": 0.26, "rev-vdW-DF2": 0.31, "RPBE": 0.2}, "agreement": "The slab's 3 methods with dispersion span 0.08 eV, or 35% of r²SCAN+rVV10's value.", "zero_point_term_to_add_eV": {"r²SCAN+rVV10": -0.02}}, {"quantity": "saddle's energy from the gas", "definition": "The energy of the saddle less that of the reactants apart. It's negative where the saddle lies below the gas's level.", "eV": {"r²SCAN+rVV10": -0.41, "HSE06-D3(BJ)": -0.58, "rev-vdW-DF2": -0.31, "RPBE": 0.32}, "agreement": "The slab's 3 methods with dispersion agree on the sign, and span 0.27 eV, or 66% of r²SCAN+rVV10's value. RPBE, without dispersion, has the opposite sign to r²SCAN+rVV10.", "zero_point_term_to_add_eV": {"r²SCAN+rVV10": 0.0}}, {"quantity": "reverse barrier", "definition": "The energy of the saddle less that of the path's end.", "eV": {"r²SCAN+rVV10": 2.19, "HSE06-D3(BJ)": 2.19, "rev-vdW-DF2": 2.06, "RPBE": 2.01}, "agreement": "The slab's 3 methods with dispersion span 0.13 eV, or 6% of r²SCAN+rVV10's value.", "zero_point_term_to_add_eV": {"r²SCAN+rVV10": -0.04}}, {"quantity": "largest rise", "definition": "Each method's own largest rise from one state to a later one, between the reactants and the products, among the states that it calculated. In r²SCAN+rVV10 it's from the adsorbed complex to the saddle.", "eV": {"r²SCAN+rVV10": 0.23, "HSE06-D3(BJ)": 0.26, "rev-vdW-DF2": 0.31, "RPBE": 0.32}, "agreement": "The slab's 3 methods with dispersion span 0.08 eV, or 35% of r²SCAN+rVV10's value.", "zero_point_term_to_add_eV": {"r²SCAN+rVV10": -0.02}}, {"quantity": "adsorption energy", "definition": "The energy of the adsorbed complex less that of the reactants apart. It's negative where the gas binds, before it reacts. Only places near the reacting sites were searched.", "eV": {"r²SCAN+rVV10": -0.65, "HSE06-D3(BJ)": -0.84, "rev-vdW-DF2": -0.62, "RPBE": 0.12}, "agreement": "The slab's 3 methods with dispersion agree on the sign, and span 0.22 eV, or 34% of r²SCAN+rVV10's value. RPBE, without dispersion, has the opposite sign to r²SCAN+rVV10.", "zero_point_term_to_add_eV": {"r²SCAN+rVV10": 0.02}}, {"quantity": "reaction energy", "definition": "The energy of the path's end less that of the reactants apart. It's negative where the step releases energy. The product is the minimum in which this path ends, and may not be the lowest.", "eV": {"r²SCAN+rVV10": -2.61, "HSE06-D3(BJ)": -2.77, "rev-vdW-DF2": -2.37, "RPBE": -1.68}, "agreement": "The slab's 3 methods with dispersion agree on the sign, and span 0.40 eV, or 15% of r²SCAN+rVV10's value. RPBE, without dispersion, has the same sign as r²SCAN+rVV10.", "zero_point_term_to_add_eV": {"r²SCAN+rVV10": 0.04}}], "rate_constants": {"about": "log₁₀ of rates in s⁻¹ over one saddle at one site, by harmonic transition-state theory. Each takes its method's energies, and r²SCAN+rVV10's quantum vibrations of the atoms that the zero-point terms cover, with those under 50 cm⁻¹ raised to that. The spread is that of the methods with dispersion. It isn't the whole error, since tunnelling, other paths, anharmonic motion and the other atoms' entropy are left out. None is given where a barrier is too low for the theory, or from a molecule that the method binds by under 3kT. They haven't been checked against measurements, and aren't rates of growth or etching.", "tables": [{"of": "From the gas over the saddle. It's for a free site and an ideal gas at 1 Torr, and holds while adsorbed molecules mostly desorb again. None is given where they would mostly fill the site.", "rates": [{"celsius": 400, "log10_per_second": {"r²SCAN+rVV10": 3.8, "HSE06-D3(BJ)": null, "rev-vdW-DF2": 3.1, "RPBE": -1.7}}, {"celsius": 600, "log10_per_second": {"r²SCAN+rVV10": 3.2, "HSE06-D3(BJ)": 4.2, "rev-vdW-DF2": 2.7, "RPBE": -1.0}, "spread_in_decades": 1.5}, {"celsius": 800, "log10_per_second": {"r²SCAN+rVV10": 2.9, "HSE06-D3(BJ)": 3.7, "rev-vdW-DF2": 2.5, "RPBE": -0.5}, "spread_in_decades": 1.2}, {"celsius": 1000, "log10_per_second": {"r²SCAN+rVV10": 2.7, "HSE06-D3(BJ)": 3.4, "rev-vdW-DF2": 2.3, "RPBE": -0.2}, "spread_in_decades": 1.1}]}, {"of": "From the adsorbed complex over the saddle. The molecule can desorb instead, so this doesn't rank gases by how readily they react.", "rates": [{"celsius": 400, "log10_per_second": {"r²SCAN+rVV10": 10.0, "HSE06-D3(BJ)": 9.7, "rev-vdW-DF2": 9.4, "RPBE": null}, "spread_in_decades": 0.6}, {"celsius": 600, "log10_per_second": {"r²SCAN+rVV10": 10.3, "HSE06-D3(BJ)": 10.1, "rev-vdW-DF2": 9.9, "RPBE": null}, "spread_in_decades": 0.4}, {"celsius": 800, "log10_per_second": {"r²SCAN+rVV10": 10.5, "HSE06-D3(BJ)": 10.4, "rev-vdW-DF2": 10.2, "RPBE": null}, "spread_in_decades": 0.3}, {"celsius": 1000, "log10_per_second": {"r²SCAN+rVV10": 10.7, "HSE06-D3(BJ)": 10.6, "rev-vdW-DF2": 10.4, "RPBE": null}, "spread_in_decades": 0.3}]}, {"of": "Backwards from the path's end over the saddle.", "rates": [{"celsius": 400, "log10_per_second": {"r²SCAN+rVV10": -3.3, "HSE06-D3(BJ)": -3.3, "rev-vdW-DF2": -2.3, "RPBE": -1.9}, "spread_in_decades": 1.0}, {"celsius": 600, "log10_per_second": {"r²SCAN+rVV10": 0.4, "HSE06-D3(BJ)": 0.5, "rev-vdW-DF2": 1.2, "RPBE": 1.5}, "spread_in_decades": 0.8}, {"celsius": 800, "log10_per_second": {"r²SCAN+rVV10": 2.8, "HSE06-D3(BJ)": 2.8, "rev-vdW-DF2": 3.4, "RPBE": 3.6}, "spread_in_decades": 0.6}, {"celsius": 1000, "log10_per_second": {"r²SCAN+rVV10": 4.4, "HSE06-D3(BJ)": 4.4, "rev-vdW-DF2": 4.9, "RPBE": 5.1}, "spread_in_decades": 0.5}]}]}, "notes": ["HSE06-D3(BJ)'s values are less sure, since the program warned of the surface before the step, the saddle, the path's end and the adsorbed complex (dispersion reference change)."], "states": {"about": "All of these are r²SCAN+rVV10's, unless a key names another method. An atom's number is its place in the cell, and a bonded neighbour is any atom within about 1.3 times the sum of the covalent radii, which at a saddle can be a mere contact. Energies count from the surface before the step, with any arriving gas far away. An imaginary wavenumber is from DFT's curvature along a direction that the optimiser's model gave, so its size is a lower limit. Stiff vibrations are the harmonic ones above 1300 cm⁻¹, of the atoms around the reacting bonds alone. Bader's charges are left out where their basins were doubtful, and on a slab with covalent bonds between like atoms, where their signs can mislead. Löwdin's are on another scale, and are too positive by the electrons that their orbitals miss, as their mean shows. Atoms' moments are Hirshfeld's. A slab's gap and edges are those of the whole thin slab at its k-points, surface states and underside included, so they aren't the material's own. Those points omit Γ, so they can overstate even the slab's gap, and serve only to compare states. Where a molecule has no bound empty level, its LUMO is a state of its box. The dipole is the whole cell's, and is positive where its positive end is on top.", "in_order": [{"state": "the surface before the step", "is": "a minimum", "bonded_neighbours_Å": {"Si11": "Si12 2.31, Si27 2.39, Si23 2.40", "Si12": "Si11 2.31, Si24 2.32, Si28 2.33"}, "loewdin_charges_e": {"Si11": -0.13, "Si12": 0.22, "mean of all atoms": 0.04}, "moments_muB": {"cell": 1.0, "Si8": 0.55}, "gap_eV": {"r²SCAN+rVV10": 0.59, "HSE06-D3(BJ)": 0.95}, "band_edges_from_the_vacuum_eV": {"r²SCAN+rVV10": {"highest_filled": -5.33, "lowest_empty": -4.73}, "HSE06-D3(BJ)": {"highest_filled": -5.48, "lowest_empty": -4.53}}, "dipole_e_Å": -0.34}, {"state": "the arriving gas", "is": "a molecule of Si₂H₆", "lengths_Å": {"Si146–H147": 1.48}, "stiff_vibrations_per_cm": [2209, 2214, 2215, 2216, 2224, 2225], "bonded_neighbours_Å": {"Si146": "H149 1.48, H148 1.48, H147 1.48, Si145 2.34", "H147": "Si146 1.48"}, "loewdin_charges_e": {"Si146": 0.4, "H147": -0.07, "mean of all atoms": 0.05}, "homo_lumo_gap_eV": {"r²SCAN+rVV10": 7.19, "HSE06-D3(BJ)": 7.45}}, {"state": "the adsorbed complex", "is": "a minimum off the path, the lowest that was found with the gas whole, which may lie at another site", "energy_eV": -0.65, "lengths_Å": {"Si146–H147": 1.48, "H149–Si10": 1.78, "Si146–Si10": 3.13}, "stiff_vibrations_per_cm": [1832, 2211, 2220, 2227, 2230, 2252], "bonded_neighbours_Å": {"Si10": "H149 1.78, Si22 2.35, Si26 2.35, Si9 2.41", "Si146": "H147 1.48, H148 1.48, H149 1.56, Si145 2.34", "H147": "Si146 1.48", "H149": "Si146 1.56, Si10 1.78"}, "loewdin_charges_e": {"Si10": 0.24, "Si146": 0.5, "H147": -0.05, "H149": -0.09, "mean of all atoms": 0.04}, "moments_muB": {"cell": 1.0, "Si8": 0.55}, "gap_eV": {"r²SCAN+rVV10": 0.68, "HSE06-D3(BJ)": 1.02}, "dipole_e_Å": 0.03, "other_bonds_since_the_reactants": "Si10–H149 formed"}, {"state": "the path's start", "is": "a minimum", "energy_eV": -0.53, "lengths_Å": {"Si146–Si11": 3.44, "H147–Si12": 1.75, "Si146–H147": 1.57}}, {"state": "the saddle", "is": "a saddle", "energy_eV": -0.41, "lengths_Å": {"Si146–Si11": 2.95, "H147–Si12": 1.62, "Si146–H147": 1.69}, "angles_deg": {"H147–Si146–Si11": 79, "Si146–H147–Si12": 117}, "imaginary_wavenumber_per_cm": 142, "stiff_vibrations_per_cm": [1670, 1752, 2133, 2199, 2219, 2235], "bonded_neighbours_Å": {"Si11": "Si27 2.37, Si12 2.39, Si23 2.41", "Si12": "H147 1.62, Si28 2.34, Si24 2.36, Si11 2.39, Si146 2.82", "Si146": "H149 1.48, H148 1.50, H147 1.69, Si145 2.33, Si12 2.82", "H147": "Si12 1.62, Si146 1.69"}, "loewdin_charges_e": {"Si11": -0.21, "Si12": 0.23, "Si146": 0.48, "H147": -0.05, "mean of all atoms": 0.04}, "moments_muB": {"cell": 1.0, "Si8": 0.56}, "gap_eV": {"r²SCAN+rVV10": 0.62, "HSE06-D3(BJ)": 0.99}, "dipole_e_Å": 0.01}, {"state": "the path's end", "is": "a minimum", "energy_eV": -2.61, "lengths_Å": {"Si146–Si11": 2.34, "H147–Si12": 1.49, "Si146–H147": 3.88}, "stiff_vibrations_per_cm": [1789, 2157, 2176, 2191, 2206, 2220], "bonded_neighbours_Å": {"Si11": "Si146 2.34, Si27 2.37, Si23 2.39, Si12 2.41", "Si12": "H147 1.49, Si24 2.35, Si28 2.36, Si11 2.41", "Si146": "H148 1.49, H149 1.49, Si11 2.34, Si145 2.35", "H147": "Si12 1.49"}, "loewdin_charges_e": {"Si11": 0.01, "Si12": 0.16, "Si146": 0.27, "H147": -0.04, "mean of all atoms": 0.04}, "moments_muB": {"cell": 1.0, "Si8": 0.57}, "gap_eV": {"r²SCAN+rVV10": 0.6, "HSE06-D3(BJ)": 0.97}, "dipole_e_Å": 0.01, "other_bonds_since_the_reactants": "Si15–H152 formed"}]}, "structures": {"about": "Positions in Å of the reacting groups and the atoms that hold them, with the vacuum along +z. The slab is periodic in its plane, so two bonded atoms may be printed a cell apart. The minima and saddles are r²SCAN+rVV10's.", "the path's start": "Si11 8.24 7.60 15.22; Si12 10.56 7.73 14.69; Si15 8.67 11.50 14.58; Si23 7.84 5.74 13.76; Si24 11.40 5.75 13.75; Si27 7.77 9.47 13.82; Si28 11.40 9.72 13.77; Si145 9.05 9.27 18.18; Si146 10.69 7.68 17.63; H147 11.35 7.94 16.23; H148 11.94 7.77 18.45; H149 10.23 6.28 17.58; H150 7.98 8.54 18.89; H151 9.68 10.24 19.12; H152 8.51 10.02 17.02", "the saddle": "Si11 8.27 7.70 15.12; Si12 10.62 7.76 14.71; Si15 8.63 11.47 14.67; Si23 7.83 5.74 13.79; Si24 11.40 5.74 13.77; Si27 7.80 9.51 13.68; Si28 11.40 9.73 13.73; Si145 8.44 10.01 17.64; Si146 10.03 8.31 17.42; H147 11.16 7.89 16.23; H148 11.26 8.69 18.18; H149 9.54 7.01 17.92; H150 7.22 9.38 18.21; H151 8.91 11.15 18.46; H152 7.99 10.70 16.33", "the path's end": "Si11 8.42 7.67 14.95; Si12 10.83 7.72 14.96; Si15 8.66 11.52 14.72; Si23 7.83 5.68 13.76; Si24 11.40 5.78 13.77; Si27 7.82 9.57 13.67; Si28 11.41 9.69 13.79; Si145 6.98 10.43 17.10; Si146 7.52 8.14 17.06; H147 11.32 7.70 16.37; H148 8.42 7.83 18.21; H149 6.21 7.48 17.28; H150 5.75 10.73 16.32; H151 6.92 11.08 18.43; H152 8.07 11.30 16.40"}, "run_times": ["relaxations with the learned potential PET-MAD and D3(BJ) (144 atoms): 66 s on 8 vCPUs (AMD EPYC).", "r²SCAN+rVV10 relaxation in our DFT code, with the learned potential PET-MAD choosing the steps, 9 runs (144 to 154 atoms): 157 to 1,210 s each on 16 vCPUs (AMD EPYC, Intel Xeon).", "r²SCAN+rVV10 single point in our DFT code, with a search for lower electronic states, 11 runs (144 to 152 atoms): 109 to 273 s each on 16 vCPUs (AMD EPYC).", "search for the step's paths with the learned potential PET-MAD and D3(BJ), 2 runs (152 to 165 atoms): 2,880 to 5,065 s each on 16 vCPUs (AMD EPYC, Intel Xeon).", "r²SCAN+rVV10 relaxation of a molecule in our DFT code, with the learned potential PET-MAD choosing the steps (8 atoms): 16 s on 8 vCPUs (AMD EPYC).", "r²SCAN+rVV10 single point of a molecule in our DFT code, with a search for lower electronic states (8 atoms): 25 s on 8 vCPUs (AMD EPYC).", "r²SCAN+rVV10 search for saddles and their ends in our DFT code, with the learned potential PET-MAD choosing the steps (152 atoms): 1,664 s on 16 vCPUs (AMD EPYC).", "rev-vdW-DF2 single point of a molecule in our DFT code, with a search for lower electronic states (8 atoms): 11 s on 8 vCPUs (AMD EPYC).", "RPBE single point of a molecule in our DFT code, with a search for lower electronic states (8 atoms): 6 s on 8 vCPUs (AMD EPYC).", "HSE06-D3(BJ) single point of a molecule in our DFT code, with a search for lower electronic states (8 atoms): 13 s on 8 vCPUs (AMD EPYC).", "rev-vdW-DF2 single point in our DFT code, with a search for lower electronic states (144 atoms): 126 s on 16 vCPUs (AMD EPYC).", "RPBE single point in our DFT code, with a search for lower electronic states (144 atoms): 90 s on 16 vCPUs (AMD EPYC).", "HSE06-D3(BJ) single point in our DFT code, with a search for lower electronic states (144 atoms): 18 s on one H200.", "rev-vdW-DF2 single points on 3 structures in our DFT code, with a search for lower electronic states (152 atoms): 298 s on 16 vCPUs (AMD EPYC).", "RPBE single points on 3 structures in our DFT code, with a search for lower electronic states (152 atoms): 221 s on 16 vCPUs (AMD EPYC).", "HSE06-D3(BJ) single points on 3 structures in our DFT code, with a search for lower electronic states (152 atoms): 66 s on one H200.", "r²SCAN+rVV10 force constants by finite differences in our DFT code, 4 runs (144 to 152 atoms): 1,422 to 1,918 s each on 16 vCPUs (AMD EPYC, Intel Xeon).", "r²SCAN+rVV10 force constants by finite differences in our DFT code (8 atoms): 80 s on 8 vCPUs (AMD EPYC)."]}